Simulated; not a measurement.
{"formula": "Mn2RhAu", "space_group": "Pmmm", "property": "magnetocrystalline anisotropy and orbital moments", "method": {"name": "r²SCAN with spin–orbit coupling, in the projected form, by second variation, summed by tetrahedra", "program": "dft", "known_error": "On 20 ferromagnetic metals in our tests, given their measured structures and orders, it had the measured easy direction for 16 and the anisotropy constant within a factor of two for 10, but another order can reverse its sign. r²SCAN has no unique form for spins that can tilt. On 60 random magnets with small cells, in the DFT code but with smearing, older PAW data and coarser k-meshes, the spin–orbit part in its multicollinear form, which we trust less, differed from the projected form's by a median of 21%, and had the other sign for 6. In the projected form, second variation came within 10% of self-consistent runs for 56 of the 58 of those that had both."}, "notes": ["With so heavy an element, second variation can be a third off a self-consistent result.", "An element's sites are numbered as they come in the structure.", "The remaining notes are on the crystal's structure and ground state.", "r²SCAN can give a metal moments that are too large, or that the real one lacks, and can choose the wrong order.", "r²SCAN's large moments on Mn made several metals' volumes over 5% too large in our tests."], "values": {"anisotropy_constant_MJ_per_m3": 1.29, "anisotropy_energy_meV_per_magnetic_atom": 0.24, "easy_axis": "c", "hard_axis": "a", "direction_is_clear_of_the_k_point_error": true, "orbital_moments_μB": {"spins along c": {"Mn": 0.006}, "spins along b": {"Mn": 0.011}}}, "structure": {"cell": {"a": 2.895, "b": 3.619, "c": 5.702}, "sites": [["Mn", "2q", 0, 0, 0.2327], ["Rh", "1f", 0.5, 0.5, 0], ["Au", "1h", 0.5, 0.5, 0.5]], "relaxed_in": "r²SCAN", "starting_structure": "a calculated one from the Alexandria database"}, "ground_state": {"method": "r²SCAN", "program": "dft", "energy_above_hull_meV_per_atom": 0, "magnetic_order": "antiferromagnetic"}, "notes_on_the_results": {"notes": ["In the calculated order, spins are opposed in all of the Mn–Mn pairs at 2.65 Å and in all at 2.90 Å. The real crystal's pattern can be another.", "Spin–orbit coupling is added to the collinear state by second variation. In r²SCAN the spin moments within atomic spheres are Mn ±4.01 μB.", "The easiest direction is c. Spins along b cost 0.241 meV per magnetic atom more, and along a, the hardest, 0.662. The barrier between the first two is K = 1.29 MJ/m³, to within about 0.03 from the k-points and how they are summed.", "In meV per magnetic atom, the energy along b less that along c is made of +0.351 from spin–orbit coupling in second variation with smearing, −0.001 from removing the smearing and −0.109 from the dipolar fields between the atoms (without a sample's shape). Half the change in each element's spin–orbit energy is Mn +0.147, Rh +0.051, Au +0.137. That splits what two elements cause together equally between them, and would add up to the first part if second order were exact.", "Orbital moments are means over a site's atoms, projected on orthogonalised (Löwdin) atomic orbitals, in second variation, and positive where parallel to the atom's spin.", "The dipolar part is summed over the spin density of the run without spin–orbit coupling. It leaves out each atom's field on itself, taking an atom to be all the points that lie nearest to it.", "In its projected form, r²SCAN sees the spin density only along the direction that is being tested, so a tilt of the spins away from that direction has no exchange field.", "The finest k-mesh has 11,664 points. The directions' energies are summed on it by tetrahedra, which have no smearing but converge more slowly with the k-mesh. The density, the spin and orbital moments and the elements' shares have a Gaussian smearing of 0.1 eV. The PAW data and the cutoff, of 528 eV, are the defaults of the DFT code.", "The anisotropy is for 0 K, and includes the dipolar energy. We haven't tested the orbital moments against measurements. The anisotropy belongs to the distorted crystal, and can be quite different in space group P4/mmm, with which the relaxation began.", "The remaining notes are on the crystal's structure and ground state.", "The crystal's relaxation began in space group P4/mmm with 4 atoms in the primitive cell, and didn't keep that symmetry."]}, "run_times": {"this_property": ["r²SCAN single point (8 atoms, 432 k-points, spin-polarised): 29 s on 4 vCPUs (Intel Xeon).", "NumPy and SciPy, dipolar sum over the spin density: 4 s on 4 vCPUs (Intel Xeon).", "r²SCAN single point with force-theorem magnetic anisotropy, continued from the converged state, 2 runs (8 atoms, 432 k-points, spin-polarised): 5.3 min (3,456-point k-mesh for the non-self-consistent bands) and 11 min (11,664-point k-mesh for the non-self-consistent bands) on 4 vCPUs (Intel Xeon).", "Together these used 68 vCPU-minutes."]}}